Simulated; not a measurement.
{"formula": "Y4Sb2PSe", "space_group": "P2/m", "property": "relaxed structure and formation energy", "method": {"name": "r²SCAN+rVV10", "program": "dft"}, "notes": ["A learned potential took the relaxation's first steps, and DFT finished it. No distortion of lower symmetry was looked for, except any that an order of spins or orbitals brings, so the crystal may be unstable against one.", "The values with spin–orbit coupling rest on a further run, with no atom moved. All the others leave it out.", "The hull is built from a list of measured and predicted phases of these elements, in the same method. Most of those were relaxed by a learned potential and then loosely by DFT, which in a few left the potential's cell as it was.", "In our tests the cohesive energies of 22 transition metals missed by 0.4 eV per atom on average, and a compound carries its elements' errors in proportion.", "The states at the Fermi level are averaged over about 0.1 eV.", "A label such as Y1 counts that element's sites, in the structure's order.", "Our list of phases has no other structure of this formula, so none was compared."], "values": {"formation_energy_eV_per_atom": -1.694, "energy_above_hull_meV_per_atom": 43, "cohesive_energy_eV_per_atom": 5.35, "band_gap_eV": 0.0, "states_at_fermi_level_per_eV_per_atom": 0.23, "unenhanced_sommerfeld_coefficient_mJ_per_K2_per_mol_of_atoms": 0.55, "density_g_per_cm3": 5.61, "volume_Å3_per_atom": 26.23, "magnetic_order": "none", "formation_energy_with_spin_orbit_eV_per_atom": -1.695, "band_gap_with_spin_orbit_eV": 0.0, "states_at_fermi_level_with_spin_orbit_per_eV_per_atom": 0.24, "dimensions_of_bonding": 3, "is_polar": false, "nearest_neighbours_Å": {"Y–P": 2.86, "Y–Se": 2.94, "Y–Sb": 3.0}, "neighbours": {"Y1": "2 P at 2.88 Å, 1 Se at 2.94 Å and 3 Sb (1 at 3.00 and 2 at 3.07 Å)", "Y2": "1 P at 2.86 Å, 2 Se at 2.95 Å and 3 Sb (2 at 3.00 and 1 at 3.08 Å)", "Sb1": "6 Y at 3.00 Å [octahedron, angles 86 to 94°]", "Sb2": "6 Y (4 at 3.07 and 2 at 3.08 Å) [octahedron, angles 86 to 94°]", "P": "6 Y (2 at 2.86 and 4 at 2.88 Å) [PY₆ octahedron, angles 86 to 94°]", "Se": "6 Y (2 at 2.94 and 4 at 2.95 Å) [SeY₆ octahedron, angles 86 to 94°]"}, "shortest_distances_of_other_pairs_Å": {"Y–Y": 3.94}, "lowest_mixture_of_other_formulas": [{"formula": "YSb", "space_group": "Fm-3m", "share_of_atoms": 0.5, "formation_energy_eV_per_atom": -1.405, "structure_is_from": "the Materials Project"}, {"formula": "Y2PSe", "space_group": "R-3m", "share_of_atoms": 0.5, "formation_energy_eV_per_atom": -2.07, "structure_is_by_analogy": true}], "energy_above_that_mixture_meV_per_atom": 43}, "structure": {"cell": {"a": 7.274, "b": 4.195, "c": 7.289, "beta": 109.33}, "sites": [["Y", "2m", 0.2362, 0, 0.7311], ["Y", "2n", 0.2456, 0.5, 0.2637], ["Sb", "1a", 0, 0, 0], ["Sb", "1e", 0.5, 0.5, 0], ["P", "1f", 0, 0.5, 0.5], ["Se", "1g", 0.5, 0, 0.5]], "relaxed_in": "r²SCAN+rVV10", "before_relaxation": {"source": "a calculated one from the Alexandria database", "space_group": "P2/m", "cell": {"a": 7.296, "b": 4.207, "c": 7.34, "beta": 109.19}, "sites": [["Y", "2m", 0.2352, 0, 0.7295], ["Y", "2n", 0.2459, 0.5, 0.2651], ["Sb", "1a", 0, 0, 0], ["Sb", "1e", 0.5, 0.5, 0], ["P", "1f", 0, 0.5, 0.5], ["Se", "1g", 0.5, 0, 0.5]]}}, "notes_on_the_results": {"notes": ["Through its 2 P and 1 Se, Y1 shares edges with 3 Y, and corners with 9 Y (Y–P/Se–Y 91 to 180°). Through its 1 P and 2 Se, Y2 shares edges with 3 Y, and corners with 9 Y (Y–P/Se–Y 91 to 180°). That count leaves out Sb.", "The formation energy is relative to hcp Y (ferromagnetic in r²SCAN+rVV10, unlike the real metal; the moments lower that metal by about 40 meV per Y atom), rhombohedral Sb, black P (measured enthalpies usually start from red P or else from white P, which lies higher) and trigonal Se.", "No lower state came from starting with parallel spins."], "on_the_method": {"known_error": "On compounds with a large volume per atom in our tests, it missed measured formation enthalpies by 0.06 eV per atom and volumes by 1.7% on average. Its competing phases and elements may have used any of our builds. Put on one zero, their energies agreed within 0.13 meV per atom in nine of ten, but about one magnetic run in fifty ended in another state."}}, "run_times": {"relaxation_and_ground_state": ["The learned potential PET-MAD, first guess at the structure, which DFT may not use (8 atoms): 12 s on 4 vCPUs (AMD EPYC).", "r²SCAN+rVV10 single point, 2 runs (8 atoms): 9 s (48 k-points, spin-polarised) and 13 s (144 k-points, light settings) on 4 vCPUs (AMD EPYC).", "r²SCAN+rVV10 single point, 3 runs (8 atoms): from 7 s (144 k-points, spin-polarised, light settings) to 9 s (420 k-points) on 16 vCPUs (AMD EPYC), summing to 24 s.", "r²SCAN+rVV10 relaxation (8 atoms, 200 k-points, 4 steps): 12 s on 16 vCPUs (AMD EPYC).", "r²SCAN+rVV10 single point with band energies (8 atoms, 240 k-points, bands at 299 k-points): 16 s on 16 vCPUs (AMD EPYC).", "r²SCAN+rVV10 single point with density of states (8 atoms, 96 k-points, 768-point k-mesh for the density of states): 8 s on 16 vCPUs (AMD EPYC).", "r²SCAN+rVV10+SOC single point with density of states (8 atoms, 96 k-points, 768-point k-mesh for the density of states): 18 s on 16 vCPUs (AMD EPYC).", "Together these used 23 vCPU-minutes."]}}